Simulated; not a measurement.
{"formula": "Pa2SeCl8", "space_group": "C2/m", "property": "refractive index and optical absorption", "method": {"name": "r²SCAN+rVV10 by independent particles, moved to HSE06's gap, without excitons, local fields, phonons or spin–orbit coupling", "program": "dft", "known_error": "In our tests on 54 crystals with direct gaps over 1.2 eV, it missed the refractive index measured below the gap by 3% on average, while Abbe numbers were about a quarter too high, and absorption near the edge was often only half the measured."}, "notes": ["The onsets share the error of HSE06's gap. In our three tests on gaps that end in an empty f level, HSE06 without spin–orbit coupling lay 0 to 1.1 eV above the measured optical gap.", "Coordinates of k are in the reciprocal axes of the conventional cell.", "The remaining notes are on the crystal's structure and ground state.", "Few compounds of Pa have been made, so a missing competing phase is likelier than usual.", "Where empty 5f levels set the gap, that in r²SCAN+rVV10 can be far narrower than a hybrid functional's, and we haven't tested it against measurement.", "With spin–orbit coupling a gap in r²SCAN+rVV10 is usually too narrow, so it needn't be nearer the real one than the gap without."], "caution": "Some of these results are doubtful; see the notes after them.", "structure": {"cell": {"a": 7.519, "b": 11.302, "c": 8.804, "beta": 96.13}, "sites": [["Pa", "4i", 0.1298, 0, 0.7264], ["Se", "2a", 0, 0, 0], ["Cl", "4i", 0.204, 0, 0.4298], ["Cl", "4i", 0.4557, 0, 0.8088], ["Cl", "8j", 0.1242, 0.2202, 0.7089]], "relaxed_in": "r²SCAN+rVV10", "starting_structure": "a calculated one from the Alexandria database"}, "values": {"refractive_index_at_long_wavelengths": 1.95, "electronic_permittivity": 3.81, "refractive_index_at_589_nm": 2.1, "refractive_index_at_589_nm_by_polarisation": {"at 24° from a": 1.92, "along b": 1.99, "at 18° from c": 2.37}, "birefringence_at_long_wavelengths": 0.253, "birefringence_at_589_nm": 0.451, "abbe_number": null, "onset_of_direct_absorption_at_1_per_μm_eV": 2.72, "onset_above_band_gap_eV": 0.07, "onset_of_direct_absorption_at_10_per_μm_eV": 2.79, "direct_absorption_at_589_nm_per_μm": 0, "efficiency_of_an_ideal_solar_cell_0.5_μm_thick_by_direct_absorption_percent": 8.2}, "ground_state": {"method": "r²SCAN+rVV10", "program": "dft", "energy_above_hull_meV_per_atom": 88, "magnetic_order": "none"}, "notes_on_the_results": {"notes": ["Every transition is moved up by 0.88 eV, which makes the least direct gap 2.71 eV, as in HSE06. The band gap in HSE06 is 2.65 eV, and without phonons nothing is absorbed between the two.", "The transition across r²SCAN+rVV10's least direct gap, at the zone-boundary point k = (0, 1, 0.5), is weak: its Kane energy 2|p|²/m is 0.04 eV, as a mean over polarisations. The first transition at that point whose mean Kane energy is 1 eV or more lies 3.01 eV higher. But absorption is strong just above that gap, so the transition across the least direct gap doesn't describe the edge.", "Some polarisation reaches 1 per μm at 2.71 eV, and at 3.03 eV all of them do, a spread of 0.32 eV. The first polarisation lies at 14° from c and the last along b, 90° apart.", "Up to 10 eV, the mean ε₂, smoothed by 0.1 eV, has 6 peaks, of which the lowest in energy and the most prominent are 3.3 at 3.1 eV, 3.8 at 5.5 eV, 3.6 at 7.1 eV and 3.4 at 8.8 eV.", "The mean index rises by 0.2244 from 656 to 486 nm, for an Abbe number of 4.9, which doesn't count, since the crystal absorbs at or near those wavelengths.", "Sunlight (AM1.5G) offers 4.5 mA/cm² above the band gap of 2.65 eV, of which a film 500 nm thick on a mirror, with no reflection at its front, absorbs 3.8 by direct transitions. With only the radiative loss of a perfect absorber with that gap, a film's efficiency would be 8.2%.", "Local fields would lower the index and the absorption most for light polarised perpendicular to its chains. If p, d or f levels of Pa form a band edge, spin–orbit coupling mixes them, which can brighten a weak or forbidden transition, though not one that parity forbids, and can shrink the spread between polarisations. r²SCAN+rVV10 misplaces the f levels of Pa, so the transitions from or to them are unreliable.", "Spin–orbit coupling, which is left out, narrows the least direct gap by 0.28 eV, and may move the onsets by as much.", "The remaining notes are on the crystal's structure and ground state.", "The crystal's relaxation moved far from the starting structure."]}, "run_times": {"this_property": ["HSE06 single point with band energies (11 atoms, 24 k-points, bands at 3 k-points): 71 s on 16 vCPUs (AMD EPYC).", "r²SCAN+rVV10 single point with independent-particle optics (11 atoms, 48 k-points, 137 bands, k·p interpolation between the k-points): 1.8 min on 4 vCPUs (Intel Xeon).", "r²SCAN+rVV10 single point with independent-particle optics (11 atoms, 48 k-points, 1 k-point for the optics, 47 empty bands): 63 s on 4 vCPUs (Intel Xeon).", "Together these used 30 vCPU-minutes."]}}